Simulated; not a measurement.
{"property": "binding energies and charge levels of a defect pair", "host": "silicon", "formula": "Si", "space_group": "Fd-3m", "defect": "B on a site of Si next to N on a site of Si", "symbol": "B_Si–N_Si", "method": "The defects' values and the gaps are calculated by DFT, and not measured. The main ones are the hybrid HSE06's, with r²SCAN's beside them where those were obtained. The program is the DFT code, a plane-wave PAW code, at 420 eV, with one mean-value k-point in each supercell. In every functional the cell is held at r²SCAN's lattice, and the host's sites and the distances between them are r²SCAN's. At each charge r²SCAN relaxed many starts in the small cell (sites, bonds made or broken, spins and random moves), and the best of those in the main cell. HSE06 then relaxed the best few at the charges that might be stable, with further starts where a carrier might settle on one atom. In the main cell the lowest states' energies add r²SCAN's change from that k-point to a 2×2×2 mesh. Charged cells have Kumagai and Oba's correction (Phys. Rev. B 89, 195205), by our own code, with the static permittivity. Band edges are the perfect crystal's in the same functional, a hybrid's from a coarse mesh plus r²SCAN's change to a fine one, and they aren't shifted to the measured gap. As a check of the size, r²SCAN's lowest structures were relaxed again in the large cell. There is no spin–orbit coupling, dispersion term or vibrational energy. Each run's spin is collinear and fixed. Open shells with no net spin were tried only on dangling bonds in a covalent crystal, or where some moments had turned over by themselves. Holes on separate anions were mostly tried only with parallel spins, so their net spin is undecided.", "known_error": "Against 60 measured levels of pairs, most of them in Si and none a deep one in an oxide, this method's HSE06 missed by 0.09 eV on average and by at most 0.42, so close levels or spins may be in the wrong order, and 14 of the 60 came out metastable or at or beyond a band's edge. Against 18 measured binding energies HSE06 missed by 0.21 eV on average and by at most 0.74, nearly always binding too strongly. Other functionals' values weren't checked against measurements. Levels in wide-gap oxides and nitrides are probably less sure, since they move with the share of exact exchange. The large cell moved about 95% of r²SCAN's levels and bindings by 0.09 eV or less, though it tends to move a layered host's further. Searching 61 defects again, with three times the random moves, found a lower state in HSE06 for 5 of them, by 0.2 to 0.5 eV, and at 7 of 183 stable charges.", "definitions": "The two parts are nearest neighbours of their kinds of site, and an interstitial lies beside its partner or on an atom beside it. A binding energy is the separate parts' energy less the pair's, so it's positive where they attract. At a fixed charge the parts share it in the cheapest way that their counted states allow, which may leave a hole (h⁺) or an electron (e⁻) to the crystal. At a given Fermi level each has its own stable charge, and electrons come and go at that level. A neutral defect is the lowest of its neutral state and its charged ones with their carriers given to the crystal, at the band's edge or self-trapped. Each charge has the lowest sites, shape and spin that were found for it, so a level may join states on unlike sites. Levels are thermodynamic. Stable charges, structures and unlabelled values are HSE06's. A level at or just beyond an edge is of a localised state, and may lie inside the real gap, above all where HSE06's is too narrow. Another functional's values are for the same charges, from its own valence band, and may lie outside its own gap. They're left out where no such state was obtained in it, or its lowest isn't counted. A state isn't counted if a carrier has over 30% of its weight spread on the far half of the atoms, so shallow, hydrogen-like levels are missing, and such a donor or acceptor shows as charged across the gap. Nor is one in which the host breaks down at an extreme charge, by joining its anions with more holes than the parts bring or by further atoms leaving their sites, though most that have a milder charge's shape do count, as do most pairs with v_O at +2. Such states weren't searched in full. A state's energy is its cell's less the perfect cell's, with its electrons exchanged at the valence band's top and no reservoir for its atoms. Its nearest atoms are in Å from its middle. An atom's moment is the spin in its share of the cell, which can be a neighbour's dangling bond's. A small v is a vacancy.", "notes_with_values_in_HSE06_unless_they_name_another_method": [], "band_gap_eV": {"HSE06": 1.14, "r2SCAN": 0.77}, "binding_energies": {"at_fixed_charge": [{"reaction": "B_Si(-1) + N_Si(+1) → B_Si–N_Si(0)", "binding_eV": {"HSE06": 0.55, "r2SCAN": 0.58, "r2SCAN_in_the_large_cell": 0.58}}, {"reaction": "B_Si(-1) + N_Si(0) → B_Si–N_Si(-1)", "binding_eV": {"HSE06": 0.05, "r2SCAN": 0.09, "r2SCAN_in_the_large_cell": 0.1}}], "by_fermi_level_in_HSE06": [{"fermi_level": "the valence band's top", "reaction": "B_Si(-1) + N_Si(+1) → B_Si–N_Si(0)", "binding_eV": {"HSE06": 0.55}}, {"fermi_level": "mid-gap", "reaction": "B_Si(-1) + N_Si(0) → B_Si–N_Si(0) + e⁻", "binding_eV": {"HSE06": 0.45}}, {"fermi_level": "the conduction band's bottom", "reaction": "B_Si(-1) + N_Si(-1) → B_Si–N_Si(-1) + e⁻", "binding_eV": {"HSE06": -0.17}}], "between_neutral_defects_in_HSE06": {"binding_eV": {"HSE06": 1.02}, "with_their_carriers_in_the_crystal": ["B_Si(-1)"]}, "further_apart_in_r2SCAN": {"charge": 0, "about": "Some pairings beyond nearest neighbours, on the nearest pair's kinds of site, each relaxed once at its spin, with no search. A negative energy means that it's bound more strongly.", "pairings": [{"sites_apart_Å": 3.85, "energy_above_the_nearest_pair_eV": {"r2SCAN": 0.11}}, {"sites_apart_Å": 4.52, "energy_above_the_nearest_pair_eV": {"r2SCAN": 0.28}}, {"sites_apart_Å": 5.45, "energy_above_the_nearest_pair_eV": {"r2SCAN": 0.37}}]}}, "stable_charges_in_HSE06": [0, -1], "charge_transition_levels": [{"transition": "(0/-1)", "above_valence_band_eV": {"HSE06": 0.97, "r2SCAN": 0.66, "r2SCAN_in_the_large_cell": 0.65}, "below_conduction_band_in_HSE06_eV": 0.17}], "parts_alone": {"B_Si": {"stable_charges_in_HSE06": [-1], "charge_transition_levels": []}, "N_Si": {"stable_charges_in_HSE06": [1, 0, -1], "charge_transition_levels": [{"transition": "(+1/0)", "above_valence_band_eV": {"HSE06": 0.47, "r2SCAN": 0.17, "r2SCAN_in_the_large_cell": 0.17}, "below_conduction_band_in_HSE06_eV": 0.68}, {"transition": "(0/-1)", "above_valence_band_eV": {"HSE06": 0.93, "r2SCAN": 0.68, "r2SCAN_in_the_large_cell": 0.67}, "below_conduction_band_in_HSE06_eV": 0.22}]}}, "states": [{"method": "HSE06, with r²SCAN's change to the finer mesh in its energy", "charge": 0, "stable_for_fermi_levels_eV": [0.0, 0.97], "net_spin_μB": 0, "structure": "One B lies 0.60 Å from a 4-fold site of Si, with 3 Si at 2.03 Å. One N lies 0.54 Å from a 4-fold site of Si, with 3 Si at 1.84 Å. Those two atoms are 3.50 Å apart.", "energy_eV": {"HSE06": 734.753}, "of_which_Kumagai_Oba_correction_eV": 0, "nearest_atoms": ["B -1.01 1.01 1.01", "N 1.01 -1.01 -1.01", "Si 1.91 -1.91 0.31", "Si -0.31 -1.91 -1.91", "Si 1.91 0.32 -1.91", "Si 0.52 1.95 1.96", "Si -1.96 1.96 -0.52", "Si -1.96 -0.52 1.96"]}, {"method": "HSE06, with r²SCAN's change to the finer mesh in its energy", "charge": -1, "stable_for_fermi_levels_eV": [0.97, 1.14], "net_spin_μB": 1, "structure": "One N lies 0.59 Å from a 4-fold site of Si, with 3 Si at 1.83 Å. One B lies 0.52 Å from a 4-fold site of Si, with 3 Si at 2.00 to 2.01 Å. Those two atoms are 3.47 Å apart. Its largest moments, in μB, are 0.49 on B.", "energy_eV": {"HSE06": 735.726}, "of_which_Kumagai_Oba_correction_eV": 0.154, "nearest_atoms": ["N -1.00 -1.00 -1.00", "B 1.00 1.00 1.00", "Si 0.35 -1.88 -1.88", "Si -1.88 0.35 -1.88", "Si -1.88 -1.88 0.35", "Si 1.97 -0.46 1.97", "Si -0.46 1.97 1.97", "Si 1.97 1.97 -0.46"]}, {"method": "HSE06, with r²SCAN's change to the finer mesh in its energy", "charge": -2, "stable_for_fermi_levels_eV": null, "net_spin_μB": 0, "structure": "One N lies 0.57 Å from a 4-fold site of Si, with 3 Si at 1.83 Å. One B lies 0.55 Å from a 4-fold site of Si, with 3 Si at 1.99 to 2.00 Å. Those two atoms are 3.48 Å apart.", "energy_eV": {"HSE06": 737.287}, "of_which_Kumagai_Oba_correction_eV": 0.477}], "search": {"charges_tried": [-2, -1, 0, 1, 2], "r2SCAN_relaxations_in_the_small_cell": 237, "r2SCAN_relaxations_in_the_main_cell": 17, "HSE06_relaxations": 5}, "host_crystal": {"lattice": "relaxed in r²SCAN", "primitive_cell_Å": ["0.0000 2.7221 -2.7221", "-2.7221 -2.7221 0.0000", "0.0000 2.7221 2.7221"], "atoms_Å": ["Si -2.0415 0.6805 -2.0416", "Si -0.6805 2.0416 2.0416"], "static_permittivity_in_r2SCAN_xx_yy_zz": [11.7, 11.7, 11.7], "supercells": {"small": {"atoms": 64, "nearest_image_Å": 10.9}, "main": {"atoms": 216, "nearest_image_Å": 16.3, "matrix": [[-3, -6, -3], [-3, 0, 3], [-3, 0, -3]], "k_point": [0.23, -0.23, -0.25]}, "large": {"atoms": 512, "nearest_image_Å": 21.8}}}, "run_times": ["search of many r²SCAN relaxations, four at a time, in the small cell, 9 runs (64 atoms): 269 to 1,076 s each on 16 vCPUs (AMD EPYC).", "r²SCAN relaxation, in the main cell, 21 runs: 70 to 466 s each on 8 vCPUs (AMD EPYC).", "HSE06 band edges, in the primitive cell (2 atoms): 7 s on 32 vCPUs (AMD EPYC).", "r²SCAN band edges, in the primitive cell, 2 runs (2 atoms): 6 to 14 s each on 32 vCPUs (AMD EPYC).", "HSE06 relaxation, in the main cell, 6 runs: 7 to 16 s each on one H100.", "r²SCAN single point, in the main cell on 2×2×2 k-points, 13 runs: 87 to 360 s each on 16 vCPUs (AMD EPYC).", "r²SCAN single point, in the main cell, 3 runs: 81 to 129 s each on 8 vCPUs (AMD EPYC).", "r²SCAN relaxation, in the large cell: 113 s on 32 vCPUs (AMD EPYC).", "r²SCAN relaxation, in the large cell, 2 runs: 9 to 15 s each on one H100."]}